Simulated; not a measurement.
{"formula": "Ca5PuS6", "space_group": "C2/m", "property": "electric field gradients and quadrupole couplings", "method": {"name": "r²SCAN", "program": "dft", "known_error": "In our tests on 74 crystals, none a known magnet or with a U, 83 quadrupole couplings lay typically 10% from the measured ones, but small ones can be far off, and in four salts with nearly degenerate d orbitals Fe's Mössbauer splittings were mostly 1.6 to 3 times too large."}, "notes": ["Spin–orbit coupling is left out, which can move the gradients at and beside Pu. In our tests it moved some heavy elements' by next to nothing, and Bi's in Bi₂Se₃ by over half.", "The gradients are those of the magnetic state, whose order, uneven filling of the orbitals or slight distortion can give a site a gradient or an asymmetry that the structure's symmetry forbids. An NQR line leaves out the hyperfine field of that order, which would split it.", "The remaining notes are on the crystal's structure and ground state.", "A partly filled 5f shell has several states in r²SCAN, and a calculation can end in one that is up to 0.1 eV per atom above the lowest, with another gap and another ranking of the magnetic orders. In our tests, r²SCAN's volumes for metals with moments on plutonium ran from 6% too small to 10% too large.", "The ground state's moments on plutonium are the spins alone, without the orbital moments that spin–orbit coupling brings. The real moments on plutonium, and their order, may be quite different, and in many such metals they vanish.", "DFT can miss strong correlation in the 5f bands of plutonium, so the real states at the Fermi level may be quite different.", "r²SCAN can give a metal moments that are too large, or that the real one lacks, and can choose the wrong order."], "caution": "Some of these results are doubtful; see the notes after them.", "values": {"sites": null}, "structure": {"cell": {"a": 6.984, "b": 12.119, "c": 6.995, "beta": 109.52}, "sites": [["Ca", "2a", 0, 0, 0], ["Ca", "4g", 0, 0.3332, 0], ["Ca", "4h", 0, 0.167, 0.5], ["Pu", "2d", 0, 0.5, 0.5], ["S", "4i", 0.2488, 0, 0.7509], ["S", "8j", 0.2509, 0.3327, 0.7509]], "relaxed_in": "r²SCAN", "starting_structure": "a calculated one from the Alexandria database"}, "ground_state": {"method": "r²SCAN", "program": "dft", "energy_above_hull_meV_per_atom": 43, "magnetic_order": "ferromagnetic", "kind_of_order_is_decided_in_this_method": false}, "notes_on_the_results": {"notes": ["The gradients are for atoms at rest. Vzz is the tensor's principal value of largest size, in 10²¹ V/m², and η its asymmetry. C_Q is the size of eQVzz/h, for ³³S, which has spin 3/2 and Q = −69.4 mb (Stone, IAEA, INDC(NDS)-0833, 2021). A site's number counts its element's sites in the structure's order. None is given as a value, since a gradient at S didn't settle.", "The gradient at S1 didn't settle, since its Vzz of about −0.30 changes by 0.08 on a coarser mesh of k-points.", "At S2, Vzz = −0.56 along its bonds to Ca and Pu and η = 0.35, so ³³S has C_Q = 0.948 MHz and its NQR line at 0.484 MHz. A coarser mesh of k-points changes it by 13%.", "By Löwdin's projections, S2's p orbital along the axis of Vzz holds 1.62 electrons, and the two across it 1.63 each on average. These counts move charge from anions to cations, so they compare only between sites with like neighbours, and to about 0.03 electron. In our tests an imbalance of under 0.2 electron followed the gradient poorly.", "Vzz at other sites: Ca1 +0.06, Ca2 +0.05, Ca3 +0.04, Pu +13.4. Vzz at Pu is unsure, since the f shell may be partly filled, and this calculation can't be relied on for which of its orbitals are filled.", "At another element's site that isn't called unsure, a coarser mesh of k-points may change the gradient by up to a quarter, or by 0.04 × 10²¹ V/m² where it is small.", "The remaining notes are on the crystal's structure and ground state.", "The magnetic order is undecided, since the lowest states are too close to rank with confidence."]}, "run_times": {"this_property": ["r²SCAN single point with electric field gradients, 2 runs (12 atoms, spin-polarised): 6.2 min (9×9×9 k-mesh) and 8.4 min (288 k-points) on 16 vCPUs (Intel Xeon).", "r²SCAN single point (12 atoms, 288 k-points, spin-polarised): 13 min on 16 vCPUs (Intel Xeon).", "Together these used 7.5 vCPU-hours."]}}